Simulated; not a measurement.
{"formula": "Rb5SI2Br", "space_group": "Cmcm", "property": "electric field gradients and quadrupole couplings", "method": {"name": "r²SCAN+rVV10", "program": "dft", "known_error": "In our tests on 74 crystals, 83 quadrupole couplings of various elements lay typically 10% from the measured ones, and within 25% four times in five, though small ones can be far off."}, "notes": ["The gradients are for atoms at rest. Vzz is the tensor's principal value of largest size. A coupling is the size of eQVzz/h, for the isotope's tabulated quadrupole moment Q (Stone, IAEA, INDC(NDS)-0833, 2021). A site's number counts its element's sites in the structure's order.", "Spin–orbit coupling is left out, which can move the gradients at and beside I. In our tests it moved some heavy elements' by next to nothing, and Bi's in Bi₂Se₃ by over half.", "The remaining notes are on the crystal's structure and ground state.", "The gap in r²SCAN+rVV10 is typically 20 to 30% too narrow, by our tests."], "caution": "Some of these results are doubtful; see the notes after them.", "values": {"sites": {"Rb1": {"Vzz_1e21_V_per_m2": -3.94, "asymmetry": 0.29, "isotope": "87Rb", "quadrupole_coupling_size_MHz": 12.7, "highest_NQR_line_MHz": 6.44}, "Rb2": {"Vzz_1e21_V_per_m2": -7.23, "asymmetry": 0.12, "isotope": "87Rb", "quadrupole_coupling_size_MHz": 23.3, "highest_NQR_line_MHz": 11.7}, "Rb3": {"Vzz_1e21_V_per_m2": -7.17, "asymmetry": 0.03, "isotope": "87Rb", "quadrupole_coupling_size_MHz": 23.1, "highest_NQR_line_MHz": 11.6}, "Rb4": {"Vzz_1e21_V_per_m2": 5.86, "asymmetry": 0.68, "isotope": "87Rb", "quadrupole_coupling_size_MHz": 18.9, "highest_NQR_line_MHz": 10.2}, "S": {"Vzz_1e21_V_per_m2": 1.26, "asymmetry": 0.81, "isotope": "33S", "quadrupole_coupling_size_MHz": 2.11, "highest_NQR_line_MHz": 1.17}, "I": {"Vzz_1e21_V_per_m2": -3.0, "asymmetry": 0.54, "isotope": "127I", "quadrupole_coupling_size_MHz": 49.9, "highest_NQR_line_MHz": 14.2}, "Br": {"Vzz_1e21_V_per_m2": -2.36, "asymmetry": 0.1, "Vzz_axis": "along a", "isotope": "79Br", "quadrupole_coupling_size_MHz": 17.6, "highest_NQR_line_MHz": 8.84}}}, "structure": {"cell": {"a": 5.004, "b": 23.577, "c": 13.158}, "sites": [["Rb", "4a", 0, 0, 0], ["Rb", "4c", 0, 0.1311, 0.25], ["Rb", "4c", 0, 0.3988, 0.25], ["Rb", "8f", 0, 0.2232, 0.5969], ["S", "4c", 0, 0.265, 0.25], ["I", "8f", 0, 0.382, 0.5318], ["Br", "4c", 0, 0.9875, 0.25]], "relaxed_in": "r²SCAN+rVV10", "starting_structure": "a calculated one from the Alexandria database"}, "ground_state": {"method": "r²SCAN+rVV10", "program": "dft", "energy_above_hull_meV_per_atom": 44, "magnetic_order": "none"}, "notes_on_the_results": {"notes": ["By Löwdin's projections, Br's p orbital along the axis of Vzz holds 1.95 electrons, and the two across it 1.93 each on average. These counts move charge from anions to cations, so they compare only between sites with like neighbours, and to about 0.03 electron. In our tests an imbalance of under 0.2 electron followed the gradient poorly.", "Where the asymmetry is near 1, Vzz's sign and axis say little.", "The remaining notes are on the crystal's structure and ground state.", "The crystal's relaxation began in space group Cmc2_1 with 18 atoms in the primitive cell, and ended within 0.03 Å of the higher symmetry of space group Cmcm."]}, "run_times": {"this_property": ["r²SCAN+rVV10 single point with electric field gradients (18 atoms, 81 k-points): 22 s on 16 vCPUs (Intel Xeon).", "r²SCAN+rVV10 single point (18 atoms, 81 k-points): 38 s on 16 vCPUs (Intel Xeon).", "Together these used 16 vCPU-minutes."]}}